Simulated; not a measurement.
{"title": "HF splitting its H–F bond, from starts over In and P, on bare InP(110)", "sort": "an etchant's dissociation", "process": "chemical etching, by neutral molecules or atoms in a vacuum, with no ions, light or solvent", "equation": "the surface + HF(g) → F (on 1 In) + H (on 1 P)", "notation": "A star marks an atom that is bound to the rest of the solid, a dot a dangling bond, and (g) one molecule or atom in the gas.", "surface": "bare InP(110).", "molecules": ["HF, hydrogen fluoride"], "series": [{"series": "A molecule parts over two of the surface's atoms (the proton's relay: none; the surface: bare InP(110); the atoms to which its halves are drawn: In and P)", "what_changes": "the etchant", "here": "HF"}, {"series": "A molecule parts over two of the surface's atoms (the etchant: HF; the proton's relay: none; the atoms to which its halves are drawn: a cation and P)", "what_changes": "the surface and its site", "here": "bare InP(110); In and P"}, {"series": "A molecule parts over two of the surface's atoms (the etchant: HF; the proton's relay: none; the surface: bare InP(110); the atoms to which its halves are drawn: In and P; the earlier steps' gas: HF)", "what_changes": "the number of earlier steps on that atom", "here": "0"}], "method": {"slab": "The slab was cut from the bulk crystal, with 5 atomic layers and a bare, relaxed back. The lowest 2 are held. For this record DFT relaxed all but the 24 held atoms of the slab's 60 (In₃₀P₃₀), in a periodic cell of 12.49 by 11.77 Å at 90° (1.47 nm²) that is 22.5 Å high. The cell's sides and the held atoms' places were set beforehand, with our DFT code, another plane-wave PAW code.", "dft": "Plane-wave PAW DFT in VASP 6.6.1, with a cutoff of 500 eV, a 2×2 mesh of k-points shifted from Γ by 0.5 and 0.5 of a step, Gaussian smearing of 0.01 eV and a dipole correction. Each gas is one molecule in a box, at the same cutoff. The PAW datasets are VASP's F_GW_new, H_GW, In_d and P_h, whose projectors are applied in real space on slabs. Structures were converged on r²SCAN+rVV10's own forces, to 0.03 eV/Å unless a doubt says otherwise, by our optimiser, in which a learned potential only chooses the next point. Each energy is then a single point from a fresh start, with its total moment held at a whole number. Where a closed shell on a slab had orbitals that polarise easily, or a narrow gap, a start with opposed moments was tried too, and a triplet if that won, if the gap was narrow or, in r²SCAN+rVV10, if one atom had filled and empty levels close together. A molecule with a small gap was tried at other total moments. Other methods began from r²SCAN+rVV10's moments, and on a slab kept an open shell's total. The lowest state is given, and that search can miss a lower one. The values in HSE06-D3(BJ), rev-vdW-DF2 and RPBE are such single points on r²SCAN+rVV10's structures, and not those methods' own minima or saddles. RPBE has no dispersion term, so can put a state that dispersion binds, as it does a large adsorbed molecule, far too high. Short launches in RPBE start each run, seed its spins, and print the charges of r²SCAN+rVV10's orbitals, which they then hold still. Their energies and forces, of which VASP can warn, aren't used. HSE06's exact exchange is on VASP's coarser grid (PRECFOCK = Fast), which by an estimate puts about 1% of such cases off by 0.02 to 0.05 eV, or over 10% of a small value.", "search": "Paths were searched with the potential PET-MAD (PET-MAD-S 1.6, learned from r²SCAN without spin), with D3(BJ) added. From 4 choices of reacting atoms it relaxed 98 poses with the bonds half made, tried to climb from 4 of them to saddles, and drove the bonds from 10 other starts, and found 14 paths, repeats included. The choices were of these sorts: over two bonded atoms; over two atoms that aren't bonded. 5 of the lowest paths were then tried in DFT. The record gives one that runs downhill from the gas if there is one, and otherwise the lowest, preferring those without side reactions. Each saddle has a negative curvature in DFT, and was followed down on both sides. A lower path, or another reaction altogether, may exist. Any barrier between the gas and the path's start wasn't searched for in DFT. Beside those counts, a second search from 24 new starts, with another learned potential, offered DFT two further paths. The path that is given came from it.", "zero_point_terms": "They are harmonic, from the vibrations of 10 atoms at and around the reacting bonds, with all the others held. DFT's are from central differences of 0.03 Å, which soften the turning of an X–H, so that a free H₂'s or HF's reads up to about 200i cm⁻¹. "}, "known_errors": ["This sort of step hasn't been checked against measurements. Where 17 saddles from the same search were set against experiments, mostly for small molecules on silicon and metals, r²SCAN+rVV10's energy from the gas was off by 0.38 eV on average (70% of their mean size), and too low in 16. These checks, and any counts of repeated searches, are from calculations in our DFT code, another code. The quickest 26 of 28 steps that were searched afresh in both codes had the same sort of outcome, though in one a search found only a part of the path. Their r²SCAN+rVV10 barriers and other energies differed by a mean 0.018 eV (under 2%), and by at most 0.05 eV but for two reaction energies (0.13 and 0.28 eV), whose searches probably found different products. The other 2 weren't compared.", "In a random 44 steps with a whole barrier, a harder search from another seed moved that by a mean 0.04 eV (3%), and lowered no highest saddle by over 0.05 eV, but in two it found only a barrier 0.3 or 0.5 eV (5 or 48%) higher. Of eight with a partial or stray path, it lowered one by 1.05 eV (75% of those barriers' mean). Of 11 with no barrier, it gave a saddle in one. ", "Energies are electronic ones, extrapolated to no smearing, with no zero-point, thermal or entropy terms and no spin–orbit coupling. They hold for this slab and coverage, and the slab's size wasn't varied for this case."], "reacting_bonds": {"mechanism_searched": "The molecule's F is drawn towards In, but may end elsewhere. Its H is drawn towards P, but may end elsewhere.", "site_and_mechanism": "over two atoms that aren't bonded", "bonds_to_break": ["F61–H62"], "pairs_that_the_search_drew_together": ["In49–F61", "P56–H62"]}, "outcome": "One saddle was found on the path.", "values": [{"quantity": "barrier", "definition": "The energy of the saddle less that of the path's start.", "eV": {"r²SCAN+rVV10": 0.25, "HSE06-D3(BJ)": 0.35, "rev-vdW-DF2": 0.21, "RPBE": 0.26}, "agreement": "The slab's 3 methods with dispersion span 0.14 eV, or 56% of r²SCAN+rVV10's value.", "zero_point_term_to_add_eV": {"r²SCAN+rVV10": -0.12}}, {"quantity": "saddle's energy from the gas", "definition": "The energy of the saddle less that of the reactants apart. It's negative where the saddle lies below the gas's level.", "eV": {"r²SCAN+rVV10": -0.43, "HSE06-D3(BJ)": -0.25, "rev-vdW-DF2": -0.37, "RPBE": -0.06}, "agreement": "The slab's 3 methods with dispersion agree on the sign, and span 0.18 eV, or 42% of r²SCAN+rVV10's value. RPBE, without dispersion, has the same sign as r²SCAN+rVV10.", "zero_point_term_to_add_eV": {"r²SCAN+rVV10": -0.08}}, {"quantity": "reverse barrier", "definition": "The energy of the saddle less that of the path's end.", "eV": {"r²SCAN+rVV10": 0.34, "HSE06-D3(BJ)": 0.39, "rev-vdW-DF2": 0.3, "RPBE": 0.36}, "agreement": "The slab's 3 methods with dispersion span 0.09 eV, or 26% of r²SCAN+rVV10's value.", "zero_point_term_to_add_eV": {"r²SCAN+rVV10": -0.08}}, {"quantity": "adsorption energy", "definition": "The energy of the path's start less that of the reactants apart. It's negative where the gas binds, before it reacts. Only places near the reacting sites were searched.", "eV": {"r²SCAN+rVV10": -0.68, "HSE06-D3(BJ)": -0.6, "rev-vdW-DF2": -0.58, "RPBE": -0.32}, "agreement": "The slab's 3 methods with dispersion agree on the sign, and span 0.10 eV, or 15% of r²SCAN+rVV10's value. RPBE, without dispersion, has the same sign as r²SCAN+rVV10.", "zero_point_term_to_add_eV": {"r²SCAN+rVV10": 0.04}}, {"quantity": "reaction energy", "definition": "The energy of the path's end less that of the reactants apart. It's negative where the step releases energy. The product is the minimum in which this path ends, and may not be the lowest.", "eV": {"r²SCAN+rVV10": -0.77, "HSE06-D3(BJ)": -0.63, "rev-vdW-DF2": -0.67, "RPBE": -0.42}, "agreement": "The slab's 3 methods with dispersion agree on the sign, and span 0.14 eV, or 18% of r²SCAN+rVV10's value. RPBE, without dispersion, has the same sign as r²SCAN+rVV10.", "zero_point_term_to_add_eV": {"r²SCAN+rVV10": 0.01}}, {"quantity": "reaction energy to the lowest product found", "definition": "The energy of the same bond's splitting, to the lowest product of a separate search over sites and conformers, which a learned potential proposed and DFT relaxed. No path to that product was calculated. This case's series take this value. Its route or site: over two bonded atoms. In it In49 is bonded to F61, P59, P43 and P55; P55 is bonded to H62, In51, In40 and In49; F61 is bonded to In49; H62 is bonded to P55.", "eV": {"r²SCAN+rVV10": -0.93, "HSE06-D3(BJ)": -0.82, "rev-vdW-DF2": -0.81, "RPBE": -0.58}, "agreement": "The slab's 3 methods with dispersion agree on the sign, and span 0.12 eV, or 13% of r²SCAN+rVV10's value. RPBE, without dispersion, has the same sign as r²SCAN+rVV10."}], "rate_constants": {"about": "log₁₀ of rates in s⁻¹ over one saddle at one site, by harmonic transition-state theory. Each takes its method's energies, and r²SCAN+rVV10's quantum vibrations of the atoms that the zero-point terms cover, with those under 50 cm⁻¹ raised to that. The spread is that of the methods with dispersion. It isn't the whole error, since tunnelling, other paths, anharmonic motion and the other atoms' entropy are left out. None is given where a barrier is too low for the theory, or from a molecule that the method binds by under 3kT. They haven't been checked against measurements, and aren't rates of growth or etching.", "tables": [{"of": "From the gas over the saddle. It's for a free site and an ideal gas at 1 Torr, and holds while adsorbed molecules mostly desorb again. None is given where they would mostly fill the site.", "rates": [{"celsius": 600, "log10_per_second": {"r²SCAN+rVV10": null, "HSE06-D3(BJ)": 4.8, "rev-vdW-DF2": null, "RPBE": 3.7}}]}, {"of": "From the path's start over the saddle. The molecule can desorb instead, so this doesn't rank gases by how readily they react.", "rates": [{"celsius": 25, "log10_per_second": {"r²SCAN+rVV10": 9.9, "HSE06-D3(BJ)": 8.1, "rev-vdW-DF2": 10.5, "RPBE": 9.8}, "spread_in_decades": 2.4}, {"celsius": 250, "log10_per_second": {"r²SCAN+rVV10": 10.9, "HSE06-D3(BJ)": 9.9, "rev-vdW-DF2": 11.3, "RPBE": 10.8}, "spread_in_decades": 1.4}, {"celsius": 600, "log10_per_second": {"r²SCAN+rVV10": 11.4, "HSE06-D3(BJ)": 10.8, "rev-vdW-DF2": 11.7, "RPBE": 11.4}, "spread_in_decades": 0.9}]}, {"of": "Backwards from the path's end over the saddle.", "rates": [{"celsius": 25, "log10_per_second": {"r²SCAN+rVV10": 7.8, "HSE06-D3(BJ)": 7.1, "rev-vdW-DF2": 8.5, "RPBE": 7.5}, "spread_in_decades": 1.4}, {"celsius": 250, "log10_per_second": {"r²SCAN+rVV10": 9.8, "HSE06-D3(BJ)": 9.3, "rev-vdW-DF2": 10.1, "RPBE": 9.6}, "spread_in_decades": 0.8}, {"celsius": 600, "log10_per_second": {"r²SCAN+rVV10": 10.8, "HSE06-D3(BJ)": 10.5, "rev-vdW-DF2": 11.0, "RPBE": 10.7}, "spread_in_decades": 0.5}]}]}, "states": {"about": "All of these are r²SCAN+rVV10's, unless a key names another method. An atom's number is its place in the cell, and a bonded neighbour is any atom within about 1.3 times the sum of the covalent radii, which at a saddle can be a mere contact. Energies count from the surface before the step, with any arriving gas far away. An imaginary wavenumber is from DFT's curvature along a direction that the optimiser's model gave, so its size is roughly a lower limit. Stiff vibrations are the harmonic ones above 1300 cm⁻¹, of the atoms around the reacting bonds alone. A slab's gap and edges are those of the whole thin slab at its k-points, surface states and underside included, so they aren't the material's own. Those points omit Γ, so they can overstate even the slab's gap, and serve only to compare states. Where a molecule has no bound empty level, its LUMO is a state of its box. The dipole is the whole cell's, and is positive where its positive end is on top. Bader's charges are from VASP's smooth valence density, in basins that critic2 found, and in tests lay up to 0.23 e from those of our DFT code (about 6% of Si's, and 10% of H's). ", "in_order": [{"state": "the surface before the step", "is": "a minimum", "bonded_neighbours_Å": {"In49": "P55 2.51, P59 2.51, P43 2.52", "P56": "In52 2.51, In50 2.51, In39 2.57"}, "bader_charges_e": {"In49": 0.84, "P56": -0.79}, "gap_eV": {"r²SCAN+rVV10": 1.87, "HSE06-D3(BJ)": 2.25}, "band_edges_from_the_vacuum_eV": {"r²SCAN+rVV10": {"highest_filled": -5.66, "lowest_empty": -3.79}, "HSE06-D3(BJ)": {"highest_filled": -5.86, "lowest_empty": -3.61}}, "dipole_e_Å": 0.0}, {"state": "the arriving gas", "is": "a molecule of HF", "lengths_Å": {"F61–H62": 0.92}, "stiff_vibrations_per_cm": [4055], "bonded_neighbours_Å": {"F61": "H62 0.92", "H62": "F61 0.92"}, "bader_charges_e": {"F61": -0.77, "H62": 0.77}, "homo_lumo_gap_eV": {"r²SCAN+rVV10": 9.72, "HSE06-D3(BJ)": 10.73}}, {"state": "the path's start", "is": "a minimum", "energy_eV": -0.68, "lengths_Å": {"F61–H62": 0.97, "In49–F61": 2.49, "P56–H62": 2.17}, "stiff_vibrations_per_cm": [2941], "bonded_neighbours_Å": {"In49": "F61 2.49, P55 2.52, P43 2.52, P59 2.54", "P56": "In50 2.51, In52 2.53, In39 2.58", "F61": "H62 0.97, In49 2.49", "H62": "F61 0.97"}, "bader_charges_e": {"In49": 0.97, "P56": -0.89, "F61": -0.81, "H62": 0.71, "sum over the atoms from the gas": -0.1}, "gap_eV": {"r²SCAN+rVV10": 1.88, "HSE06-D3(BJ)": 2.27}, "dipole_e_Å": -0.04}, {"state": "the saddle", "is": "a saddle", "energy_eV": -0.43, "lengths_Å": {"F61–H62": 1.33, "In49–F61": 2.2, "P56–H62": 1.61}, "imaginary_wavenumber_per_cm": 752, "bonded_neighbours_Å": {"In49": "F61 2.20, P55 2.53, P43 2.53, P59 2.60", "P56": "H62 1.61, In50 2.52, In52 2.56, In39 2.59", "F61": "In49 2.20", "H62": "P56 1.61"}, "bader_charges_e": {"In49": 1.09, "P56": -0.75, "F61": -0.75, "H62": 0.3, "sum over the atoms from the gas": -0.45}, "gap_eV": {"r²SCAN+rVV10": 1.85, "HSE06-D3(BJ)": 2.24}, "dipole_e_Å": -0.07}, {"state": "the path's end", "is": "a minimum", "energy_eV": -0.77, "lengths_Å": {"F61–H62": 2.71, "In49–F61": 2.02, "P56–H62": 1.42}, "stiff_vibrations_per_cm": [2401], "bonded_neighbours_Å": {"In49": "F61 2.02, P55 2.56, P59 2.57, P43 2.58", "P56": "H62 1.42, In50 2.56, In52 2.56, In39 2.61", "F61": "In49 2.02", "H62": "P56 1.42"}, "bader_charges_e": {"In49": 1.18, "P56": -0.2, "F61": -0.77, "H62": -0.37, "sum over the atoms from the gas": -1.14}, "gap_eV": {"r²SCAN+rVV10": 1.83, "HSE06-D3(BJ)": 2.24}, "dipole_e_Å": -0.15}]}, "structures": {"about": "Positions in Å of the reacting groups and the atoms that hold them, with the vacuum along +z. The minima and saddles are r²SCAN+rVV10's. The slab is periodic in its plane, so two bonded atoms may be printed a cell apart.", "the path's start": "In39 6.23 -2.95 12.46; P43 4.16 -1.48 12.42; In49 4.23 0.25 14.25; In50 4.09 -5.48 14.12; In52 8.33 -5.43 14.15; P55 6.26 1.64 14.79; P56 6.18 -4.22 14.70; P59 2.14 1.57 14.82; F61 4.89 -1.58 15.80; H62 5.35 -2.40 15.53", "the saddle": "In39 6.21 -2.92 12.35; P43 4.15 -1.48 12.37; In49 4.36 0.05 14.38; In50 3.99 -5.48 14.11; In52 8.38 -5.40 14.17; P55 6.29 1.63 14.81; P56 6.13 -4.23 14.58; P59 2.23 1.47 14.84; F61 5.10 -1.67 15.53; H62 5.68 -2.83 15.25", "the path's end": "In39 6.20 -2.86 12.40; P43 4.14 -1.42 12.45; In49 4.23 0.13 14.50; In50 3.92 -5.57 14.12; In52 8.52 -5.59 14.11; P55 6.24 1.68 14.83; P56 6.22 -4.51 14.42; P59 2.15 1.60 14.84; F61 4.55 -1.44 15.73; H62 6.18 -3.59 15.50"}, "run_times": ["search for the step's paths with the learned potential PET-MAD and D3(BJ) (62 atoms): 289 s on 16 vCPUs (AMD EPYC).", "starts for a second search with the learned potential PET-MAD and D3(BJ) (62 atoms): 129 s on 8 vCPUs (AMD EPYC).", "searches for saddles and their ends with a learned potential, and not DFT (62 atoms): 29 s on one shared H100.", "single points on a second search's paths with the learned potential PET-MAD and D3(BJ) (62 atoms): 41 s on 4 vCPUs (AMD EPYC).", "r²SCAN+rVV10 relaxation in VASP, with the learned potential PET-MAD choosing the steps, 6 runs (60 to 62 atoms): 664 to 1,306 s each on 32 vCPUs (AMD EPYC, Intel Xeon).", "r²SCAN+rVV10 single point in VASP, after a rough start in RPBE, 9 runs (60 to 62 atoms): 310 to 1,020 s each on 32 vCPUs (AMD EPYC, Intel Xeon).", "r²SCAN+rVV10 relaxation of a molecule in VASP, with the learned potential PET-MAD choosing the steps (2 atoms): 112 s on 8 vCPUs (AMD EPYC).", "r²SCAN+rVV10 single point of a molecule in VASP, after a rough start in RPBE (2 atoms): 94 s on 8 vCPUs (AMD EPYC).", "r²SCAN+rVV10 search for saddles and their ends in VASP, with the learned potential PET-MAD choosing the steps (62 atoms): 11,322 s on 32 vCPUs (AMD EPYC).", "search for the lowest product with the learned potential PET-MAD and D3(BJ) (62 atoms): 124 s on 16 vCPUs (AMD EPYC).", "rev-vdW-DF2 single point in VASP, after a rough start in RPBE, 5 runs (60 to 62 atoms): 266 to 488 s each on 32 vCPUs (AMD EPYC, Intel Xeon).", "RPBE single point in VASP, after a rough start in RPBE, 5 runs (60 to 62 atoms): 213 to 345 s each on 32 vCPUs (AMD EPYC, Intel Xeon).", "HSE06-D3(BJ) single point in VASP, after a rough start in RPBE, 5 runs (60 to 62 atoms): 2,246 to 4,140 s each on 32 vCPUs (AMD EPYC, Intel Xeon).", "rev-vdW-DF2 single point of a molecule in VASP, after a rough start in RPBE (2 atoms): 34 s on 8 vCPUs (AMD EPYC).", "RPBE single point of a molecule in VASP, after a rough start in RPBE (2 atoms): 20 s on 8 vCPUs (AMD EPYC).", "HSE06-D3(BJ) single point of a molecule in VASP, after a rough start in RPBE (2 atoms): 30 s on 8 vCPUs (AMD EPYC).", "r²SCAN+rVV10 force constants by finite differences in VASP, 4 runs (60 to 62 atoms): 4,869 to 12,168 s each on 32 vCPUs (AMD EPYC, Intel Xeon).", "r²SCAN+rVV10 force constants by finite differences in VASP (2 atoms): 263 s on 8 vCPUs (AMD EPYC)."]}